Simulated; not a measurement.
{"formula": "Sr3P4", "space_group": "Fdd2", "property": "point defect", "of": {"defect": "O on P's site", "site": ["P", "16b", 0.0915, 0.1726, 0.9948]}, "method": {"name": "HSE06 supercell at one k-point, with the atoms held where r²SCAN+rVV10 left them after a search in PBEsol, and corrected for its size", "program": "VASP 6.6.1, with our DFT code for the band gap and the permittivities, and pydefect 0.10.1 for the correction", "known_error": "Twenty donors' levels were 0.13 eV from measured ones on average, but the eight deeper than 0.1 eV were 0.3 off and the worst 1.2."}, "notes": ["Only the nearest neighbours are listed, so longer bonds may be left out."], "caution": "Some of these results are doubtful; see the notes after them.", "structure": {"cell": {"a": 14.26, "b": 17.33, "c": 5.833}, "sites": [["Sr", "8a", 0, 0, 0], ["Sr", "16b", 0.0022, 0.1684, 0.5048], ["P", "16b", 0.0808, 0.4988, 1.002], ["P", "16b", 0.0915, 0.1726, 0.9948]], "relaxed_in": "r²SCAN+rVV10", "starting_structure": "a measured one from the Crystallography Open Database"}, "values": {"host_band_gap_eV": 1.5, "stable_charges": null, "transition_levels": [{"charges": "+1/-1", "above_valence_band_eV": null, "below_conduction_band_eV": null}]}, "ground_state": {"method": "r²SCAN+rVV10", "program": "our DFT code", "energy_above_hull_meV_per_atom": 0, "magnetic_order": "none"}, "notes_on_the_results": {"notes": ["Charges from +1 to −1 were calculated, in a supercell of 56 atoms whose images lie 11.7 Å apart. There, at one mean-value k-point, away from Γ, VASP relaxed nine defect structures with PBEsol, and then, with r²SCAN+rVV10, the best at each charge that the defect held. A relaxation stops, often at its first step in the second functional, once it is predicted to gain under 4 meV more in the first or 8 meV in the second, and that gain is counted. One that runs out of steps may have up to 50 meV left. The size correction (after Kumagai and Oba) uses a static permittivity of 12.3 to 16.3 by axis. Of two sites it is on the one that is lowest at a charge of +1, by 1.16 eV in PBEsol. Its other charges were started only there, and on another site its levels may differ.", "VASP then ran HSE06 on two of the defect's structures and on the perfect cell, with the atoms held. Those are the states that were stable in r²SCAN or might become so, and the hybrid hasn't tested any other charge. The valence-band top is the perfect cell's highest level, moved by r²SCAN's step from its k-point to the true top, and the gap of 1.5 eV is HSE06's by our DFT code.", "As the Fermi level rises through the gap, the defect's charge seems to go from +1 to −1. (+1/−1) isn't settled: at a charge of 0, its electron might trap itself in so polar a crystal, and no distortion that would trap it was calculated. Whatever that state's energy, the charges +1 and −1 cross 0.81 eV above the valence-band top and 0.68 eV below the conduction-band bottom, so the donor level is at least that deep. The charge of −1 may not be stable at all, since the state at a charge of 0 may lie lower.", "Counting from the valence-band top, the study from r²SCAN+rVV10's energies, in the same gap, has (+1/−1) unsettled at 0.70 eV.", "At a charge of +1, it has 1 P at 1.68 Å, where P had 1 P at 2.23 Å, and lies 0.7 Å off the site. At a charge of −1, it has 4 Sr at 2.34 to 2.48 Å, where P had 1 P at 2.23 Å (of which 1 P is now 3.32 Å away), and lies 1.2 Å off the site, and one Sr atom has moved 1.1 Å towards the defect's site.", "The remaining notes are on the crystal's structure and ground state.", "At its size, the gap in r²SCAN+rVV10 is typically 20 to 40% too narrow, by our tests, and can be under half the real one."]}, "run_times": {"this_property": ["Our DFT code, r²SCAN single point, 2 runs (14 atoms): 14 s (24 k-points) and 38 s (160 k-points) on 4 vCPUs (AMD EPYC).", "Our DFT code, r²SCAN single point with band energies (14 atoms, 24 k-points, bands at 45 k-points): 9 s on 16 vCPUs (AMD EPYC).", "Our DFT code, r²SCAN single point with band energies, 3 runs (14 atoms): from 17 s (24 k-points, bands at 15 k-points) to 23 s (24 k-points, bands at 26 k-points) on 4 vCPUs (AMD EPYC), summing to 60 s.", "Our DFT code, HSE06 single point with band energies (14 atoms, 75 k-points, bands at 4 k-points): 4.7 min on 16 vCPUs (AMD EPYC).", "Our DFT code, r²SCAN DFPT Γ-point phonons, permittivity and Born charges with their ground state (14 atoms, 81 k-points, further k-points of its own for the field's response): 76 s on 16 vCPUs (AMD EPYC).", "pydefect, finite-size charge corrections, 24 runs: 2 to 3 s each on 4 vCPUs, summing to 51 s.", "Its runs, timed or not, include those on the perfect crystal, and the semilocal search for the defect's structures."]}}